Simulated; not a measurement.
{"formula": "Lu6WO12", "space_group": "R-3", "property": "vacancy", "of": {"defect": "Lu vacancy", "charge": 0}, "method": {"name": "r²SCAN supercell, relaxed in a fixed cell", "program": "dft", "known_error": "In 25 pure metals the vacancy's energy was 0.3 eV from the measured one on average and up to 1.1 eV off, and five vacancies other than O's in compounds with a gap were 0.2 to 1.1 eV too low; no alloy or metallic compound was checked, and of magnetic compounds only two oxides, whose O vacancies were 0.3 and 0.9 eV too high."}, "notes": ["It is in a supercell of 114 atoms that repeats every 11.5 Å.", "In the compound the chemical potential of Lu is at most its element's, and wherever it is lower, the vacancy costs less by as much.", "Only the neutral defect was calculated, though in a crystal with a gap a charged one may cost less.", "The values leave out spin–orbit coupling.", "The remaining notes are on the crystal's structure and ground state.", "In a wide-gap oxide of Ti, V, Nb, Ta, Mo or W, the gap in r²SCAN is typically 0 to 15% below the measured edge of absorption, by our tests.", "With spin–orbit coupling a gap in r²SCAN is usually too narrow, so it needn't be nearer the real one than the gap without."], "caution": "Some of these results are doubtful; see the notes after them.", "values": {"formation_energy_with_its_atom_put_in_its_element_eV": 13.26, "the_same_with_no_atom_moved_eV": 15.13, "element_as": "hcp Lu (space group P6_3/mmc, ferromagnetic in r²SCAN, unlike the real metal; the moments lower that metal by about 25 meV per Lu atom)", "change_of_net_moment_muB": 1.0}, "structure": {"cell": {"a": 9.601, "c": 9.118}, "sites": [["Lu", "18f", 0.0395, 0.2535, 0.6422], ["W", "3a", 0, 0, 0], ["O", "18f", 0.0301, 0.2209, 0.3981], ["O", "18f", 0.0338, 0.1836, 0.8852]], "relaxed_in": "r²SCAN", "starting_structure": "a calculated one from the Alexandria database"}, "ground_state": {"method": "r²SCAN", "program": "dft", "energy_above_hull_meV_per_atom": 0, "magnetic_order": "none"}, "notes_on_the_results": {"notes": ["Relaxing moves the nearest atoms: 6 O by between 0.67 Å inwards and 0.32 Å outwards. That counts only the distance from the site, and the whole move is up to 1.16 Å. The distances that shorten by 0.4 Å or more, to under 3.6 Å, are 1 Lu–O from 2.68 to 2.26 Å, 1 O–O from 2.72 to 1.34 Å, 1 Lu–O from 4.32 to 3.26 Å, 1 Lu–O from 4.29 to 3.41 Å, 1 O–O from 3.55 to 2.99 Å and 1 O–O from 3.73 to 3.06 Å.", "The crystal's gap in r²SCAN is 3.05 eV, and the vacancy leaves 2.0 electrons in it, about 0.3 eV above the valence band, and 1.0 empty states in it, about 0.8 eV above the valence band.", "Many real oxides, nitrides and halides trap a hole on one or two anions beside a cation's vacancy, and a functional without exact exchange tends to spread it. So such a vacancy's empty levels may lie much deeper in the gap, and nothing here shows that it is a shallow acceptor.", "A learned potential (PET-OMat) gave DFT its first guess. It also pushed the atoms around this vacancy to look for other minima, and the lowest that it reached in that way led DFT to the form that counts. Such a search can miss a still lower one. Eight further starting structures for DFT had a new bond between two of the vacancy's anions, or one anion moved into the empty site. Those gave no clearly lower form. Also relaxed: the same site from a starting structure with bonded anions, 0.38 eV higher (its largest move is O's 0.98 Å and its shortest new contact is O–O at 1.36 Å); the same site from its first guess, 0.45 eV higher (its largest move is O's 0.27 Å); the same site from a starting structure with bonded anions, 0.68 eV higher (its largest move is O's 1.22 Å and its shortest new contact is O–O at 1.36 Å); the same site from a starting structure with an anion in the empty site, 0.90 eV higher; the same site from a starting structure with an anion in the empty site, 1.26 eV higher; the same site from a starting structure with an anion in the empty site, 1.31 eV higher; the same site from a starting structure with bonded anions, 2.20 eV higher."]}, "run_times": {"this_property": ["The learned potential PET-OMat, relaxations of a supercell with a vacancy (113 atoms, 1 defect position): 2.1 min on 16 vCPUs (AMD EPYC).", "r²SCAN relaxation in a fixed cell, 21 runs (4 k-points): from 55 s (113 atoms, 7 steps) to 7.1 min (113 atoms, spin-polarised, 13 steps) on 16 vCPUs, summing to 80 min.", "r²SCAN single point, 23 runs (113 atoms, spin-polarised): from 43 s (4 k-points) to 6.3 min (12 k-points) on 16 vCPUs, summing to 46 min.", "r²SCAN single point, 2 runs (19 atoms): 17 s (24 k-points) and 37 s (72 k-points) on 4 vCPUs (Intel Xeon).", "Together these used 34 vCPU-hours.", "Its runs, timed or not, include those on the perfect crystal, but not any shared ones behind its element's energy."]}}